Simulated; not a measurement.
{"material": "amorphous Be₀.₇Mg₀.₃O₁ on GaN", "family": "amorphous insulators on GaN and silicon carbide", "design": {"channel": "GaN", "host": "Be", "guest": "Mg", "share": 0.3, "nitrogen": 0}, "what": "one periodic stack of amorphous Be₀.₇Mg₀.₃O₁ and GaN(0001), with two interfaces", "formula": "Be54Ga120Mg23H18N120O86", "method": "Quenched from the melt with the learned potential PET-MAD, and partly relaxed in r²SCAN with the channel's inner planes held. The barriers use this stack's line-up, HSE06 edges for the channel, and dielectric-dependent PBE0 edges for the vibrating glass. The channel is two mirrored halves, whose backs are capped with hydrogen and face each other across a gap.", "check_against_measurements": {"summary": "Barriers for holes were compared with 18 photoemission values from three groups, mostly of simple oxides on GaN. A change of insulator within one group's values was 0.63 eV off, against 1.03 eV for predicting no change, but among the metal oxides alone it was hardly better than predicting no change. Barriers for electrons failed the same check (1.6 eV off, no better than no change), and oxynitrides, the interface's own dipole and the other properties are unchecked.", "properties": {"barrier for holes": {"bar": "missed, with an error in a change of 0.63 eV, where 0.5 was allowed and predicting no change gives 1.03", "least_change_taken_as_resolved": "0.65 eV"}}, "failed": {"barrier for electrons": "an error in a change of 1.63 eV, against a bar of 0.50 and 1.60 for predicting no change"}}, "known_limit": "Against 12 measured cases on GaN and SiC, ten of this method's conduction edges were within about 0.8 eV, as often high as low. MgO's was about 3 eV too low, and that of an oxide of Al and Ti 1.5 eV too high. So a change in the barrier for electrons between insulators was no better than predicting none.", "caveats": ["By our own rule, a cell is partly crystallised if its cations' strongest Bragg peak is over half a perfect crystal's. Glassy ones have 0.15 to 0.4 of it, and some lie between.", "The hybrid's gaps of these glasses can miss those of real films by about 2 eV either way. Silica's is 9.9 eV against a measured 8.9 (Afanas'ev and Stesmans, 2000), and MgO's barriers on GaN are 2.3 eV for holes and 0.1 for electrons, against a measured 1.2 and 2.8 (Supardan and colleagues, 2019)."], "quench_ps": 14.4, "partly_crystallised": false, "strongest_bragg_peak_of_the_cations": 0.178, "barriers_ev": {"electrons": 2.593, "holes": 1.621}, "r2scan_gap_at_one_k_point_ev": 2.395, "largest_force_left_ev_angstrom": 0.064, "structure_from_learned_potential": {"lattice_angstrom": [[9.567, 5.524, 0.0], [-9.567, 5.524, 0.0], [0.0, 0.0, 46.7]], "sites_fractional": [["Ga", 0.9963, 0.5015, 0.602], ["Ga", 0.164, 0.8274, 0.5994], ["Ga", 0.0076, 0.0042, 0.6008], ["Ga", 0.1658, 0.3329, 0.6027], ["Ga", 0.3233, 0.661, 0.6007], ["Ga", 0.3359, 0.1687, 0.5984], ["Ga", 0.4935, 0.4955, 0.5994], ["Ga", 0.6657, 0.8373, 0.5996], ["Ga", 0.5023, 0.9973, 0.5987], ["Ga", 0.6715, 0.3315, 0.6023], ["Ga", 0.8273, 0.6614, 0.5993], ["Ga", 0.8385, 0.1656, 0.6027], ["N", 0.1611, 0.6627, 0.5857], ["N", 0.3315, 0.9977, 0.5867], ["N", 0.1693, 0.17, 0.5864], ["N", 0.3277, 0.4972, 0.5869], ["N", 0.4944, 0.8259, 0.5862], ["N", 0.5056, 0.333, 0.5869], ["N", 0.6623, 0.667, 0.5871], ["N", 0.838, 0.0006, 0.5875], ["N", 0.6725, 0.1665, 0.5878], ["N", 0.8304, 0.4971, 0.5864], ["N", 0.9976, 0.8322, 0.5875], ["N", 0.9992, 0.3347, 0.5887], ["Ga", 0.1658, 0.6657, 0.5447], ["Ga", 0.3329, 0.9994, 0.5449], ["Ga", 0.1668, 0.1677, 0.5449], ["Ga", 0.3319, 0.4994, 0.5453], ["Ga", 0.4988, 0.8315, 0.5448], ["Ga", 0.5018, 0.3336, 0.5451], ["Ga", 0.666, 0.6668, 0.5451], ["Ga", 0.8342, 0.0006, 0.5454], ["Ga", 0.6684, 0.1676, 0.5456], ["Ga", 0.8332, 0.4991, 0.5451], ["Ga", 0.9997, 0.8334, 0.5453], ["Ga", 0.0, 0.3338, 0.5462], ["N", 0.0, 0.5, 0.5315], ["N", 0.1667, 0.8333, 0.5315], ["N", 0.0, 0.0, 0.5315], ["N", 0.1667, 0.3333, 0.5315], ["N", 0.3333, 0.6667, 0.5315], ["N", 0.3333, 0.1667, 0.5315], ["N", 0.5, 0.5, 0.5315], ["N", 0.6667, 0.8333, 0.5315], ["N", 0.5, 0.0, 0.5315], ["N", 0.6667, 0.3333, 0.5315], ["N", 0.8333, 0.6667, 0.5315], ["N", 0.8333, 0.1667, 0.5315], ["Ga", 0.0, 0.5, 0.4896], ["Ga", 0.1667, 0.8333, 0.4896], ["Ga", 0.0, 0.0, 0.4896], ["Ga", 0.1667, 0.3333, 0.4896], ["Ga", 0.3333, 0.6667, 0.4896], ["Ga", 0.3333, 0.1667, 0.4896], ["Ga", 0.5, 0.5, 0.4896], ["Ga", 0.6667, 0.8333, 0.4896], ["Ga", 0.5, 0.0, 0.4896], ["Ga", 0.6667, 0.3333, 0.4896], ["Ga", 0.8333, 0.6667, 0.4896], ["Ga", 0.8333, 0.1667, 0.4896], ["N", 0.1667, 0.6667, 0.4759], ["N", 0.3333, 1.0, 0.4759], ["N", 0.1667, 0.1667, 0.4759], ["N", 0.3333, 0.5, 0.4759], ["N", 0.5, 0.8333, 0.4759], ["N", 0.5, 0.3333, 0.4759], ["N", 0.6667, 0.6667, 0.4759], ["N", 0.8333, 1.0, 0.4759], ["N", 0.6667, 0.1667, 0.4759], ["N", 0.8333, 0.5, 0.4759], ["N", 0.0, 0.8333, 0.4759], ["N", 1.0, 0.3333, 0.4759], ["Ga", 0.1667, 0.6667, 0.434], ["Ga", 0.3333, 1.0, 0.434], ["Ga", 0.1667, 0.1667, 0.434], ["Ga", 0.3333, 0.5, 0.434], ["Ga", 0.5, 0.8333, 0.434], ["Ga", 0.5, 0.3333, 0.434], ["Ga", 0.6667, 0.6667, 0.434], ["Ga", 0.8333, 1.0, 0.434], ["Ga", 0.6667, 0.1667, 0.434], ["Ga", 0.8333, 0.5, 0.434], ["Ga", 0.0, 0.8333, 0.434], ["Ga", 1.0, 0.3333, 0.434], ["N", 0.0, 0.5, 0.4203], ["N", 0.1667, 0.8333, 0.4203], ["N", 0.0, 0.0, 0.4203], ["N", 0.1667, 0.3333, 0.4203], ["N", 0.3333, 0.6667, 0.4203], ["N", 0.3333, 0.1667, 0.4203], ["N", 0.5, 0.5, 0.4203], ["N", 0.6667, 0.8333, 0.4203], ["N", 0.5, 0.0, 0.4203], ["N", 0.6667, 0.3333, 0.4203], ["N", 0.8333, 0.6667, 0.4203], ["N", 0.8333, 0.1667, 0.4203], ["Ga", 0.0, 0.5, 0.3784], ["Ga", 0.1667, 0.8333, 0.3784], ["Ga", 0.0, 0.0, 0.3784], ["Ga", 0.1667, 0.3333, 0.3784], ["Ga", 0.3333, 0.6667, 0.3784], ["Ga", 0.3333, 0.1667, 0.3784], ["Ga", 0.5, 0.5, 0.3784], ["Ga", 0.6667, 0.8333, 0.3784], ["Ga", 0.5, 0.0, 0.3784], ["Ga", 0.6667, 0.3333, 0.3784], ["Ga", 0.8333, 0.6667, 0.3784], ["Ga", 0.8333, 0.1667, 0.3784], ["N", 0.1667, 0.6667, 0.3646], ["N", 0.3333, 1.0, 0.3646], ["N", 0.1667, 0.1667, 0.3646], ["N", 0.3333, 0.5, 0.3646], ["N", 0.5, 0.8333, 0.3646], ["N", 0.5, 0.3333, 0.3646], ["N", 0.6667, 0.6667, 0.3646], ["N", 0.8333, 1.0, 0.3646], ["N", 0.6667, 0.1667, 0.3646], ["N", 0.8333, 0.5, 0.3646], ["N", 0.0, 0.8333, 0.3646], ["N", 1.0, 0.3333, 0.3646], ["H", 0.3333, 1.0, 0.3428], ["H", 0.1667, 0.1667, 0.3428], ["H", 0.3333, 0.5, 0.3428], ["H", 0.5, 0.8333, 0.3428], ["H", 0.6667, 0.6667, 0.3428], ["H", 0.6667, 0.1667, 0.3428], ["H", 0.8333, 0.5, 0.3428], ["H", 0.0, 0.8333, 0.3428], ["H", 1.0, 0.3333, 0.3428], ["Ga", 0.9984, 0.4918, 0.9989], ["Ga", 0.1691, 0.8323, 0.9976], ["Ga", 0.0043, 0.0039, 0.0015], ["Ga", 0.1715, 0.3307, 0.0023], ["Ga", 0.3301, 0.6589, 0.001], ["Ga", 0.3376, 0.1688, 0.9996], ["Ga", 0.5003, 0.4984, 0.0005], ["Ga", 0.6659, 0.8289, 0.002], ["Ga", 0.5013, 0.0043, 0.0028], ["Ga", 0.6689, 0.3347, 0.0003], ["Ga", 0.8327, 0.6588, 0.998], ["Ga", 0.8323, 0.1695, 0.0014], ["N", 0.1637, 0.663, 0.0126], ["N", 0.3307, 0.9978, 0.0139], ["N", 0.1726, 0.1653, 0.0154], ["N", 0.3354, 0.4993, 0.0156], ["N", 0.4973, 0.8315, 0.0133], ["N", 0.503, 0.3339, 0.0139], ["N", 0.6698, 0.6643, 0.0139], ["N", 0.8315, 0.0001, 0.0139], ["N", 0.6678, 0.1687, 0.0153], ["N", 0.8375, 0.4983, 0.0138], ["N", 0.9996, 0.8303, 0.0114], ["N", 0.0024, 0.33, 0.0142], ["Ga", 0.1659, 0.6663, 0.0549], ["Ga", 0.3319, 0.9996, 0.0555], ["Ga", 0.1681, 0.1666, 0.0563], ["Ga", 0.334, 0.5001, 0.0564], ["Ga", 0.4994, 0.8328, 0.0557], ["Ga", 0.5003, 0.3332, 0.0556], ["Ga", 0.6674, 0.6658, 0.0556], ["Ga", 0.8333, 0.0004, 0.0558], ["Ga", 0.6672, 0.1676, 0.0564], ["Ga", 0.8342, 0.5001, 0.0554], ["Ga", 0.9999, 0.8321, 0.0545], ["Ga", 0.0005, 0.3335, 0.0559], ["N", 0.0, 0.5, 0.0693], ["N", 0.1667, 0.8333, 0.0693], ["N", 0.0, 0.0, 0.0693], ["N", 0.1667, 0.3333, 0.0693], ["N", 0.3333, 0.6667, 0.0693], ["N", 0.3333, 0.1667, 0.0693], ["N", 0.5, 0.5, 0.0693], ["N", 0.6667, 0.8333, 0.0693], ["N", 0.5, 0.0, 0.0693], ["N", 0.6667, 0.3333, 0.0693], ["N", 0.8333, 0.6667, 0.0693], ["N", 0.8333, 0.1667, 0.0693], ["Ga", 0.0, 0.5, 0.1112], ["Ga", 0.1667, 0.8333, 0.1112], ["Ga", 0.0, 0.0, 0.1112], ["Ga", 0.1667, 0.3333, 0.1112], ["Ga", 0.3333, 0.6667, 0.1112], ["Ga", 0.3333, 0.1667, 0.1112], ["Ga", 0.5, 0.5, 0.1112], ["Ga", 0.6667, 0.8333, 0.1112], ["Ga", 0.5, 0.0, 0.1112], ["Ga", 0.6667, 0.3333, 0.1112], ["Ga", 0.8333, 0.6667, 0.1112], ["Ga", 0.8333, 0.1667, 0.1112], ["N", 0.1667, 0.6667, 0.1249], ["N", 0.3333, 1.0, 0.1249], ["N", 0.1667, 0.1667, 0.1249], ["N", 0.3333, 0.5, 0.1249], ["N", 0.5, 0.8333, 0.1249], ["N", 0.5, 0.3333, 0.1249], ["N", 0.6667, 0.6667, 0.1249], ["N", 0.8333, 1.0, 0.1249], ["N", 0.6667, 0.1667, 0.1249], ["N", 0.8333, 0.5, 0.1249], ["N", 0.0, 0.8333, 0.1249], ["N", 1.0, 0.3333, 0.1249], ["Ga", 0.1667, 0.6667, 0.1668], ["Ga", 0.3333, 1.0, 0.1668], ["Ga", 0.1667, 0.1667, 0.1668], ["Ga", 0.3333, 0.5, 0.1668], ["Ga", 0.5, 0.8333, 0.1668], ["Ga", 0.5, 0.3333, 0.1668], ["Ga", 0.6667, 0.6667, 0.1668], ["Ga", 0.8333, 1.0, 0.1668], ["Ga", 0.6667, 0.1667, 0.1668], ["Ga", 0.8333, 0.5, 0.1668], ["Ga", 0.0, 0.8333, 0.1668], ["Ga", 1.0, 0.3333, 0.1668], ["N", 0.0, 0.5, 0.1805], ["N", 0.1667, 0.8333, 0.1805], ["N", 0.0, 0.0, 0.1805], ["N", 0.1667, 0.3333, 0.1805], ["N", 0.3333, 0.6667, 0.1805], ["N", 0.3333, 0.1667, 0.1805], ["N", 0.5, 0.5, 0.1805], ["N", 0.6667, 0.8333, 0.1805], ["N", 0.5, 0.0, 0.1805], ["N", 0.6667, 0.3333, 0.1805], ["N", 0.8333, 0.6667, 0.1805], ["N", 0.8333, 0.1667, 0.1805], ["Ga", 0.0, 0.5, 0.2225], ["Ga", 0.1667, 0.8333, 0.2225], ["Ga", 0.0, 0.0, 0.2225], ["Ga", 0.1667, 0.3333, 0.2225], ["Ga", 0.3333, 0.6667, 0.2225], ["Ga", 0.3333, 0.1667, 0.2225], ["Ga", 0.5, 0.5, 0.2225], ["Ga", 0.6667, 0.8333, 0.2225], ["Ga", 0.5, 0.0, 0.2225], ["Ga", 0.6667, 0.3333, 0.2225], ["Ga", 0.8333, 0.6667, 0.2225], ["Ga", 0.8333, 0.1667, 0.2225], ["N", 0.1667, 0.6667, 0.2362], ["N", 0.3333, 1.0, 0.2362], ["N", 0.1667, 0.1667, 0.2362], ["N", 0.3333, 0.5, 0.2362], ["N", 0.5, 0.8333, 0.2362], ["N", 0.5, 0.3333, 0.2362], ["N", 0.6667, 0.6667, 0.2362], ["N", 0.8333, 1.0, 0.2362], ["N", 0.6667, 0.1667, 0.2362], ["N", 0.8333, 0.5, 0.2362], ["N", 0.0, 0.8333, 0.2362], ["N", 1.0, 0.3333, 0.2362], ["H", 0.3333, 1.0, 0.258], ["H", 0.1667, 0.1667, 0.258], ["H", 0.3333, 0.5, 0.258], ["H", 0.5, 0.8333, 0.258], ["H", 0.6667, 0.6667, 0.258], ["H", 0.6667, 0.1667, 0.258], ["H", 0.8333, 0.5, 0.258], ["H", 0.0, 0.8333, 0.258], ["H", 1.0, 0.3333, 0.258], ["O", 0.5018, 0.9849, 0.6369], ["O", 0.6632, 0.8304, 0.962], ["O", 0.7544, 0.7375, 0.7769], ["Mg", 0.4909, 0.8331, 0.9498], ["Mg", 0.2905, 0.4879, 0.6657], ["O", 0.4975, 0.5323, 0.7937], ["Be", 0.2858, 0.2349, 0.8225], ["Be", 0.1125, 0.6721, 0.8364], ["Mg", 0.9876, 0.8188, 0.6535], ["O", 0.7698, 0.4622, 0.9098], ["O", 0.7066, 0.453, 0.8021], ["Be", 0.9825, 0.0309, 0.7427], ["O", 0.8607, 0.0534, 0.8229], ["Mg", 0.6291, 0.664, 0.6526], ["O", 0.822, 0.5231, 0.6864], ["O", 0.2069, 0.3352, 0.9639], ["O", 0.2943, 0.3088, 0.7142], ["Mg", 0.7934, 0.4541, 0.8387], ["Be", 0.4159, 0.3903, 0.7714], ["Mg", 0.5508, 0.441, 0.8235], ["O", 0.7039, 0.9031, 0.8678], ["Be", 0.5674, 0.6926, 0.7028], ["Mg", 0.3639, 0.2871, 0.9248], ["Mg", 0.742, 0.2368, 0.6755], ["O", 0.3456, 0.1679, 0.6384], ["Mg", 0.6584, 0.6597, 0.9436], ["O", 0.3537, 0.1638, 0.9604], ["Be", 0.1621, 0.9368, 0.75], ["O", 0.385, 0.8967, 0.6867], ["O", 0.7558, 0.3677, 0.7486], ["Be", 0.6578, 0.9182, 0.8985], ["O", 0.5606, 0.9527, 0.7345], ["O", 0.0513, 0.2089, 0.7394], ["O", 0.9701, 0.6069, 0.8516], ["Mg", 0.7641, 0.0524, 0.7253], ["O", 0.6921, 0.3479, 0.643], ["Be", 0.8783, 0.3845, 0.7311], ["O", 0.5554, 0.4392, 0.6933], ["O", 0.7976, 0.6125, 0.9594], ["Be", 0.3754, 0.123, 0.7836], ["Be", 0.3521, 0.0229, 0.702], ["Be", 0.8565, 0.0275, 0.7902], ["Be", 0.0156, 0.2704, 0.7086], ["O", 0.6693, 0.0242, 0.6838], ["O", 0.3262, 0.4529, 0.9177], ["O", 0.5136, 0.3894, 0.7477], ["Mg", 0.5459, 0.9855, 0.7803], ["Be", 0.2239, 0.3811, 0.7322], ["O", 0.0366, 0.164, 0.6881], ["Be", 0.6389, 0.5018, 0.8919], ["Be", 0.342, 0.4877, 0.952], ["Be", 0.7623, 0.4705, 0.9439], ["O", 0.2991, 0.5891, 0.8121], ["O", 0.6279, 0.1657, 0.9164], ["Be", 0.8354, 0.5173, 0.6534], ["Be", 0.2015, 0.1022, 0.6547], ["O", 0.8059, 0.9925, 0.9118], ["Mg", 0.9211, 0.6276, 0.8902], ["Mg", 0.4613, 0.8093, 0.6585], ["O", 0.0019, 0.4655, 0.9591], ["Be", 0.3961, 0.0603, 0.9492], ["O", 0.659, 0.6435, 0.9033], ["O", 0.2526, 0.9775, 0.7784], ["O", 0.7773, 0.6469, 0.7297], ["Mg", 0.7144, 0.5226, 0.7633], ["O", 0.0484, 0.0212, 0.6408], ["O", 0.1655, 0.7268, 0.805], ["Be", 0.3546, 0.5308, 0.7898], ["O", 0.1616, 0.1673, 0.9181], ["Be", 0.4995, 0.0168, 0.9109], ["O", 0.6238, 0.2499, 0.8637], ["O", 0.9863, 0.5344, 0.6408], ["O", 0.9694, 0.0035, 0.7768], ["Be", 0.1079, 0.5356, 0.709], ["Be", 0.6676, 0.1831, 0.949], ["O", 0.2366, 0.6944, 0.8559], ["Be", 0.1251, 0.9445, 0.7047], ["O", 0.1598, 0.815, 0.6397], ["O", 0.2387, 0.0394, 0.6816], ["Mg", 0.9563, 0.6517, 0.7161], ["Mg", 0.6209, 0.6877, 0.8631], ["O", 0.1448, 0.6597, 0.6879], ["O", 0.0087, 0.0547, 0.9644], ["O", 0.9911, 0.1245, 0.8718], ["O", 0.8183, 0.1816, 0.9604], ["O", 0.5236, 0.1507, 0.7775], ["O", 0.0121, 0.5257, 0.7327], ["O", 0.9837, 0.8246, 0.6947], ["O", 0.4565, 0.6568, 0.6808], ["Be", 0.7185, 0.7484, 0.7441], ["O", 0.5165, 0.3343, 0.8984], ["Be", 0.8498, 0.0063, 0.881], ["Be", 0.0194, 0.1806, 0.6555], ["Be", 0.4981, 0.2811, 0.8667], ["Mg", 0.564, 0.2437, 0.7391], ["Mg", 0.3408, 0.9843, 0.6511], ["Be", 0.3258, 0.6306, 0.8443], ["O", 0.1926, 0.8217, 0.9585], ["O", 0.4793, 0.4861, 0.6384], ["O", 0.0245, 0.3002, 0.9185], ["O", 0.6602, 0.8517, 0.6397], ["O", 0.4093, 0.781, 0.7732], ["O", 0.3518, 0.9952, 0.9188], ["Be", 0.8435, 0.8068, 0.7066], ["Be", 0.1441, 0.8252, 0.7863], ["O", 0.3316, 0.6408, 0.9607], ["O", 0.5104, 0.1352, 0.7045], ["O", 0.2816, 0.4201, 0.7647], ["O", 0.1589, 0.4313, 0.7063], ["Be", 0.0067, 0.1368, 0.8391], ["O", 0.4153, 0.6047, 0.8659], ["Be", 0.3541, 0.5683, 0.895], ["O", 0.5645, 0.7126, 0.7356], ["O", 0.6874, 0.3291, 0.9611], ["Be", 0.4523, 0.3851, 0.7175], ["O", 0.7092, 0.7186, 0.6889], ["Mg", 0.5125, 0.3441, 0.6568], ["Be", 0.536, 0.9978, 0.7033], ["O", 0.1524, 0.3141, 0.642], ["O", 0.4041, 0.2738, 0.8429], ["Be", 0.1708, 0.4249, 0.9153], ["O", 0.5153, 0.0285, 0.9629], ["O", 0.633, 0.7732, 0.8226], ["Be", 0.4978, 0.7997, 0.7462], ["Be", 0.9483, 0.3174, 0.945], ["Be", 0.6808, 0.9197, 0.8353], ["O", 0.7626, 0.0835, 0.7781], ["O", 0.8358, 0.913, 0.7293], ["Be", 0.1402, 0.6561, 0.652], ["Be", 0.2091, 0.8677, 0.9257], ["Be", 0.7098, 0.5602, 0.699], ["O", 0.8147, 0.6532, 0.6389], ["O", 0.8654, 0.2615, 0.7109], ["Mg", 0.8286, 0.0091, 0.9505], ["Mg", 0.7195, 0.2965, 0.787], ["O", 0.0237, 0.7998, 0.7647], ["O", 0.8558, 0.1422, 0.643], ["Be", 0.7734, 0.1265, 0.8127], ["O", 0.3382, 0.2422, 0.7893], ["O", 0.2806, 0.6473, 0.6399], ["Be", 0.6478, 0.296, 0.8992], ["O", 0.6663, 0.5239, 0.8578], ["O", 0.5178, 0.8868, 0.9102], ["O", 0.7917, 0.271, 0.8232], ["Be", 0.6272, 0.69, 0.7974], ["O", 0.6171, 0.0234, 0.8271], ["Be", 0.19, 0.6774, 0.8866], ["Be", 0.2483, 0.797, 0.7015], ["Be", 0.2892, 0.7048, 0.7952], ["Mg", 0.1431, 0.2151, 0.7791], ["Be", 0.659, 0.1699, 0.8416], ["Be", 0.13, 0.1812, 0.9494], ["Be", 0.9163, 0.8399, 0.775], ["Be", 0.7254, 0.0006, 0.6551], ["O", 0.2264, 0.8938, 0.7225], ["Mg", 0.1563, 0.6354, 0.9425], ["O", 0.1197, 0.0347, 0.7306], ["O", 0.4872, 0.5069, 0.9615], ["O", 0.2135, 0.575, 0.9052], ["O", 0.1387, 0.2121, 0.8215], ["Be", 0.1462, 0.1743, 0.7127], ["O", 0.115, 0.7367, 0.9067], ["Be", 0.0518, 0.184, 0.902]]}, "structure_after_r2scan": {"lattice_angstrom": [[9.567, 5.524, 0.0], [-9.567, 5.524, 0.0], [0.0, 0.0, 46.7]], "sites_fractional": [["Ga", 0.9965, 0.5038, 0.602], ["Ga", 0.164, 0.8297, 0.5995], ["Ga", 0.0079, 0.0068, 0.6007], ["Ga", 0.1663, 0.3353, 0.6024], ["Ga", 0.3233, 0.6633, 0.6008], ["Ga", 0.3361, 0.171, 0.5986], ["Ga", 0.494, 0.4974, 0.5995], ["Ga", 0.6656, 0.8395, 0.5996], ["Ga", 0.5013, 0.999, 0.5987], ["Ga", 0.6717, 0.3339, 0.6022], ["Ga", 0.8277, 0.664, 0.5992], ["Ga", 0.8384, 0.168, 0.6022], ["N", 0.1613, 0.665, 0.5857], ["N", 0.3312, 0.9998, 0.5866], ["N", 0.1698, 0.1723, 0.5864], ["N", 0.3283, 0.4997, 0.5869], ["N", 0.4945, 0.8281, 0.5862], ["N", 0.5057, 0.3349, 0.5868], ["N", 0.6625, 0.6691, 0.5871], ["N", 0.8382, 0.0029, 0.5874], ["N", 0.672, 0.1682, 0.5877], ["N", 0.8309, 0.4995, 0.5864], ["N", 0.9981, 0.8347, 0.5874], ["N", 0.9994, 0.3369, 0.5885], ["Ga", 0.1658, 0.6659, 0.5448], ["Ga", 0.3328, 0.9997, 0.5449], ["Ga", 0.167, 0.168, 0.545], ["Ga", 0.3319, 0.4998, 0.5454], ["Ga", 0.4987, 0.8317, 0.5449], ["Ga", 0.5018, 0.3338, 0.5451], ["Ga", 0.666, 0.6671, 0.5452], ["Ga", 0.8343, 0.0009, 0.5454], ["Ga", 0.6683, 0.1678, 0.5456], ["Ga", 0.8332, 0.4994, 0.5452], ["Ga", 0.9998, 0.8337, 0.5453], ["Ga", 0.0001, 0.3342, 0.5462], ["N", 0.0, 0.5, 0.5315], ["N", 0.1667, 0.8333, 0.5315], ["N", 0.0, 0.0, 0.5315], ["N", 0.1667, 0.3333, 0.5315], ["N", 0.3333, 0.6667, 0.5315], ["N", 0.3333, 0.1667, 0.5315], ["N", 0.5, 0.5, 0.5315], ["N", 0.6667, 0.8333, 0.5315], ["N", 0.5, 0.0, 0.5315], ["N", 0.6667, 0.3333, 0.5315], ["N", 0.8333, 0.6667, 0.5315], ["N", 0.8333, 0.1667, 0.5315], ["Ga", 0.0, 0.5, 0.4896], ["Ga", 0.1667, 0.8333, 0.4896], ["Ga", 0.0, 0.0, 0.4896], ["Ga", 0.1667, 0.3333, 0.4896], ["Ga", 0.3333, 0.6667, 0.4896], ["Ga", 0.3333, 0.1667, 0.4896], ["Ga", 0.5, 0.5, 0.4896], ["Ga", 0.6667, 0.8333, 0.4896], ["Ga", 0.5, 0.0, 0.4896], ["Ga", 0.6667, 0.3333, 0.4896], ["Ga", 0.8333, 0.6667, 0.4896], ["Ga", 0.8333, 0.1667, 0.4896], ["N", 0.1667, 0.6667, 0.4759], ["N", 0.3333, 1.0, 0.4759], ["N", 0.1667, 0.1667, 0.4759], ["N", 0.3333, 0.5, 0.4759], ["N", 0.5, 0.8333, 0.4759], ["N", 0.5, 0.3333, 0.4759], ["N", 0.6667, 0.6667, 0.4759], ["N", 0.8333, 1.0, 0.4759], ["N", 0.6667, 0.1667, 0.4759], ["N", 0.8333, 0.5, 0.4759], ["N", 0.0, 0.8333, 0.4759], ["N", 1.0, 0.3333, 0.4759], ["Ga", 0.1667, 0.6667, 0.434], ["Ga", 0.3333, 1.0, 0.434], ["Ga", 0.1667, 0.1667, 0.434], ["Ga", 0.3333, 0.5, 0.434], ["Ga", 0.5, 0.8333, 0.434], ["Ga", 0.5, 0.3333, 0.434], ["Ga", 0.6667, 0.6667, 0.434], ["Ga", 0.8333, 1.0, 0.434], ["Ga", 0.6667, 0.1667, 0.434], ["Ga", 0.8333, 0.5, 0.434], ["Ga", 0.0, 0.8333, 0.434], ["Ga", 1.0, 0.3333, 0.434], ["N", 0.0, 0.5, 0.4203], ["N", 0.1667, 0.8333, 0.4203], ["N", 0.0, 0.0, 0.4203], ["N", 0.1667, 0.3333, 0.4203], ["N", 0.3333, 0.6667, 0.4203], ["N", 0.3333, 0.1667, 0.4203], ["N", 0.5, 0.5, 0.4203], ["N", 0.6667, 0.8333, 0.4203], ["N", 0.5, 0.0, 0.4203], ["N", 0.6667, 0.3333, 0.4203], ["N", 0.8333, 0.6667, 0.4203], ["N", 0.8333, 0.1667, 0.4203], ["Ga", 0.0, 0.5, 0.3784], ["Ga", 0.1667, 0.8333, 0.3784], ["Ga", 0.0, 0.0, 0.3784], ["Ga", 0.1667, 0.3333, 0.3784], ["Ga", 0.3333, 0.6667, 0.3784], ["Ga", 0.3333, 0.1667, 0.3784], ["Ga", 0.5, 0.5, 0.3784], ["Ga", 0.6667, 0.8333, 0.3784], ["Ga", 0.5, 0.0, 0.3784], ["Ga", 0.6667, 0.3333, 0.3784], ["Ga", 0.8333, 0.6667, 0.3784], ["Ga", 0.8333, 0.1667, 0.3784], ["N", 0.1667, 0.6667, 0.3646], ["N", 0.3333, 1.0, 0.3646], ["N", 0.1667, 0.1667, 0.3646], ["N", 0.3333, 0.5, 0.3646], ["N", 0.5, 0.8333, 0.3646], ["N", 0.5, 0.3333, 0.3646], ["N", 0.6667, 0.6667, 0.3646], ["N", 0.8333, 1.0, 0.3646], ["N", 0.6667, 0.1667, 0.3646], ["N", 0.8333, 0.5, 0.3646], ["N", 0.0, 0.8333, 0.3646], ["N", 1.0, 0.3333, 0.3646], ["H", 0.3333, 1.0, 0.3428], ["H", 0.1667, 0.1667, 0.3428], ["H", 0.3333, 0.5, 0.3428], ["H", 0.5, 0.8333, 0.3428], ["H", 0.6667, 0.6667, 0.3428], ["H", 0.6667, 0.1667, 0.3428], ["H", 0.8333, 0.5, 0.3428], ["H", 0.0, 0.8333, 0.3428], ["H", 1.0, 0.3333, 0.3428], ["Ga", 0.9985, 0.4924, 0.9989], ["Ga", 0.1689, 0.8327, 0.9977], ["Ga", 0.0043, 0.0048, 0.0013], ["Ga", 0.1717, 0.3311, 0.0021], ["Ga", 0.3297, 0.6594, 0.0008], ["Ga", 0.3374, 0.1689, 0.9994], ["Ga", 0.5002, 0.4989, 0.0001], ["Ga", 0.6658, 0.8292, 0.0018], ["Ga", 0.5011, 0.0051, 0.0028], ["Ga", 0.669, 0.3355, 0.0002], ["Ga", 0.8324, 0.6588, 0.9978], ["Ga", 0.8322, 0.1703, 0.0014], ["N", 0.1639, 0.6633, 0.0127], ["N", 0.3308, 0.9985, 0.0139], ["N", 0.1726, 0.1658, 0.0153], ["N", 0.3357, 0.5, 0.0153], ["N", 0.4973, 0.8321, 0.0132], ["N", 0.503, 0.3346, 0.0137], ["N", 0.6697, 0.6648, 0.0137], ["N", 0.8314, 0.0006, 0.0138], ["N", 0.6679, 0.1695, 0.0153], ["N", 0.8377, 0.4989, 0.0138], ["N", 0.9994, 0.831, 0.0113], ["N", 0.0027, 0.3305, 0.0141], ["Ga", 0.1658, 0.6662, 0.0549], ["Ga", 0.3319, 0.9998, 0.0555], ["Ga", 0.1681, 0.1667, 0.0562], ["Ga", 0.3341, 0.5002, 0.0562], ["Ga", 0.4993, 0.8328, 0.0556], ["Ga", 0.5002, 0.3334, 0.0554], ["Ga", 0.6674, 0.6657, 0.0554], ["Ga", 0.8332, 0.0005, 0.0557], ["Ga", 0.6671, 0.1678, 0.0564], ["Ga", 0.8342, 0.5002, 0.0553], ["Ga", 0.9997, 0.8322, 0.0544], ["Ga", 0.0006, 0.3336, 0.0558], ["N", 0.0, 0.5, 0.0693], ["N", 0.1667, 0.8333, 0.0693], ["N", 0.0, 0.0, 0.0693], ["N", 0.1667, 0.3333, 0.0693], ["N", 0.3333, 0.6667, 0.0693], ["N", 0.3333, 0.1667, 0.0693], ["N", 0.5, 0.5, 0.0693], ["N", 0.6667, 0.8333, 0.0693], ["N", 0.5, 0.0, 0.0693], ["N", 0.6667, 0.3333, 0.0693], ["N", 0.8333, 0.6667, 0.0693], ["N", 0.8333, 0.1667, 0.0693], ["Ga", 0.0, 0.5, 0.1112], ["Ga", 0.1667, 0.8333, 0.1112], ["Ga", 0.0, 0.0, 0.1112], ["Ga", 0.1667, 0.3333, 0.1112], ["Ga", 0.3333, 0.6667, 0.1112], ["Ga", 0.3333, 0.1667, 0.1112], ["Ga", 0.5, 0.5, 0.1112], ["Ga", 0.6667, 0.8333, 0.1112], ["Ga", 0.5, 0.0, 0.1112], ["Ga", 0.6667, 0.3333, 0.1112], ["Ga", 0.8333, 0.6667, 0.1112], ["Ga", 0.8333, 0.1667, 0.1112], ["N", 0.1667, 0.6667, 0.1249], ["N", 0.3333, 1.0, 0.1249], ["N", 0.1667, 0.1667, 0.1249], ["N", 0.3333, 0.5, 0.1249], ["N", 0.5, 0.8333, 0.1249], ["N", 0.5, 0.3333, 0.1249], ["N", 0.6667, 0.6667, 0.1249], ["N", 0.8333, 1.0, 0.1249], ["N", 0.6667, 0.1667, 0.1249], ["N", 0.8333, 0.5, 0.1249], ["N", 0.0, 0.8333, 0.1249], ["N", 1.0, 0.3333, 0.1249], ["Ga", 0.1667, 0.6667, 0.1668], ["Ga", 0.3333, 1.0, 0.1668], ["Ga", 0.1667, 0.1667, 0.1668], ["Ga", 0.3333, 0.5, 0.1668], ["Ga", 0.5, 0.8333, 0.1668], ["Ga", 0.5, 0.3333, 0.1668], ["Ga", 0.6667, 0.6667, 0.1668], ["Ga", 0.8333, 1.0, 0.1668], ["Ga", 0.6667, 0.1667, 0.1668], ["Ga", 0.8333, 0.5, 0.1668], ["Ga", 0.0, 0.8333, 0.1668], ["Ga", 1.0, 0.3333, 0.1668], ["N", 0.0, 0.5, 0.1805], ["N", 0.1667, 0.8333, 0.1805], ["N", 0.0, 0.0, 0.1805], ["N", 0.1667, 0.3333, 0.1805], ["N", 0.3333, 0.6667, 0.1805], ["N", 0.3333, 0.1667, 0.1805], ["N", 0.5, 0.5, 0.1805], ["N", 0.6667, 0.8333, 0.1805], ["N", 0.5, 0.0, 0.1805], ["N", 0.6667, 0.3333, 0.1805], ["N", 0.8333, 0.6667, 0.1805], ["N", 0.8333, 0.1667, 0.1805], ["Ga", 0.0, 0.5, 0.2225], ["Ga", 0.1667, 0.8333, 0.2225], ["Ga", 0.0, 0.0, 0.2225], ["Ga", 0.1667, 0.3333, 0.2225], ["Ga", 0.3333, 0.6667, 0.2225], ["Ga", 0.3333, 0.1667, 0.2225], ["Ga", 0.5, 0.5, 0.2225], ["Ga", 0.6667, 0.8333, 0.2225], ["Ga", 0.5, 0.0, 0.2225], ["Ga", 0.6667, 0.3333, 0.2225], ["Ga", 0.8333, 0.6667, 0.2225], ["Ga", 0.8333, 0.1667, 0.2225], ["N", 0.1667, 0.6667, 0.2362], ["N", 0.3333, 1.0, 0.2362], ["N", 0.1667, 0.1667, 0.2362], ["N", 0.3333, 0.5, 0.2362], ["N", 0.5, 0.8333, 0.2362], ["N", 0.5, 0.3333, 0.2362], ["N", 0.6667, 0.6667, 0.2362], ["N", 0.8333, 1.0, 0.2362], ["N", 0.6667, 0.1667, 0.2362], ["N", 0.8333, 0.5, 0.2362], ["N", 0.0, 0.8333, 0.2362], ["N", 1.0, 0.3333, 0.2362], ["H", 0.3333, 1.0, 0.258], ["H", 0.1667, 0.1667, 0.258], ["H", 0.3333, 0.5, 0.258], ["H", 0.5, 0.8333, 0.258], ["H", 0.6667, 0.6667, 0.258], ["H", 0.6667, 0.1667, 0.258], ["H", 0.8333, 0.5, 0.258], ["H", 0.0, 0.8333, 0.258], ["H", 1.0, 0.3333, 0.258], ["O", 0.4978, 0.9859, 0.6368], ["O", 0.663, 0.8315, 0.9618], ["O", 0.7535, 0.7469, 0.7771], ["Mg", 0.4906, 0.8345, 0.9495], ["Mg", 0.2891, 0.4909, 0.6662], ["O", 0.4972, 0.5396, 0.7938], ["Be", 0.2826, 0.2412, 0.8225], ["Be", 0.1153, 0.683, 0.8367], ["Mg", 0.9868, 0.8242, 0.6538], ["O", 0.7696, 0.462, 0.9097], ["O", 0.7079, 0.4595, 0.8015], ["Be", 0.9814, 0.0394, 0.7427], ["O", 0.8592, 0.0622, 0.8231], ["Mg", 0.6279, 0.6665, 0.6529], ["O", 0.8236, 0.5318, 0.686], ["O", 0.2076, 0.3362, 0.9637], ["O", 0.2951, 0.317, 0.714], ["Mg", 0.7968, 0.4642, 0.8379], ["Be", 0.417, 0.4006, 0.7712], ["Mg", 0.5477, 0.4394, 0.8225], ["O", 0.7039, 0.9076, 0.8677], ["Be", 0.5678, 0.6979, 0.7027], ["Mg", 0.3632, 0.2929, 0.9253], ["Mg", 0.7593, 0.2437, 0.6723], ["O", 0.3454, 0.1714, 0.6384], ["Mg", 0.6594, 0.661, 0.9429], ["O", 0.3531, 0.1642, 0.9603], ["Be", 0.1602, 0.9445, 0.7505], ["O", 0.3837, 0.9021, 0.6871], ["O", 0.7567, 0.3745, 0.7479], ["Be", 0.6591, 0.922, 0.8985], ["O", 0.5628, 0.9619, 0.7343], ["O", 0.0511, 0.2178, 0.739], ["O", 0.9724, 0.616, 0.852], ["Mg", 0.7645, 0.0599, 0.724], ["O", 0.6947, 0.3522, 0.6426], ["Be", 0.8782, 0.3913, 0.7301], ["O", 0.5568, 0.4469, 0.6934], ["O", 0.797, 0.613, 0.9592], ["Be", 0.3771, 0.1346, 0.7837], ["Be", 0.3482, 0.0275, 0.7026], ["Be", 0.8567, 0.0417, 0.7902], ["Be", 0.0176, 0.2786, 0.7084], ["O", 0.6675, 0.0303, 0.6832], ["O", 0.3238, 0.4579, 0.9178], ["O", 0.5145, 0.3987, 0.7476], ["Mg", 0.5445, 0.9948, 0.7798], ["Be", 0.2269, 0.392, 0.7318], ["O", 0.0377, 0.1708, 0.6879], ["Be", 0.6362, 0.5041, 0.891], ["Be", 0.3411, 0.4919, 0.9519], ["Be", 0.7622, 0.471, 0.9436], ["O", 0.299, 0.5983, 0.8121], ["O", 0.6248, 0.1675, 0.9169], ["Be", 0.8367, 0.5236, 0.6532], ["Be", 0.2011, 0.1069, 0.6547], ["O", 0.8075, 0.998, 0.9116], ["Mg", 0.9159, 0.6337, 0.8904], ["Mg", 0.4598, 0.8134, 0.659], ["O", 0.0018, 0.4661, 0.9592], ["Be", 0.3964, 0.0616, 0.949], ["O", 0.6665, 0.6492, 0.9026], ["O", 0.2541, 0.9889, 0.7784], ["O", 0.7798, 0.6564, 0.7296], ["Mg", 0.7175, 0.5321, 0.7631], ["O", 0.0486, 0.0261, 0.6407], ["O", 0.1683, 0.739, 0.8054], ["Be", 0.3554, 0.5405, 0.7897], ["O", 0.1618, 0.1693, 0.9181], ["Be", 0.4984, 0.0185, 0.9104], ["O", 0.6126, 0.2455, 0.8647], ["O", 0.9866, 0.5371, 0.6407], ["O", 0.9674, 0.0147, 0.7767], ["Be", 0.1085, 0.5427, 0.7087], ["Be", 0.666, 0.1844, 0.9492], ["O", 0.2381, 0.7029, 0.8561], ["Be", 0.1228, 0.9509, 0.705], ["O", 0.1588, 0.8188, 0.6397], ["O", 0.2362, 0.0442, 0.6817], ["Mg", 0.9578, 0.6584, 0.7156], ["Mg", 0.6191, 0.6911, 0.8626], ["O", 0.1452, 0.6666, 0.6876], ["O", 0.0081, 0.0556, 0.9642], ["O", 0.9923, 0.1262, 0.8716], ["O", 0.8171, 0.1824, 0.9605], ["O", 0.5244, 0.1611, 0.7774], ["O", 0.0123, 0.532, 0.7323], ["O", 0.983, 0.8313, 0.6947], ["O", 0.4573, 0.6606, 0.6804], ["Be", 0.7178, 0.758, 0.7444], ["O", 0.5146, 0.341, 0.8985], ["Be", 0.8494, 0.0113, 0.8807], ["Be", 0.0212, 0.1858, 0.6555], ["Be", 0.492, 0.2822, 0.8671], ["Mg", 0.5643, 0.2522, 0.7389], ["Mg", 0.3394, 0.9882, 0.6517], ["Be", 0.3259, 0.6381, 0.8444], ["O", 0.1916, 0.8216, 0.9587], ["O", 0.4819, 0.4881, 0.6383], ["O", 0.0218, 0.2994, 0.9186], ["O", 0.6597, 0.8559, 0.6395], ["O", 0.4091, 0.79, 0.7729], ["O", 0.3503, 0.9945, 0.9188], ["Be", 0.8427, 0.8107, 0.7072], ["Be", 0.1452, 0.8374, 0.7871], ["O", 0.3304, 0.642, 0.9604], ["O", 0.5039, 0.1399, 0.7051], ["O", 0.2832, 0.4312, 0.7641], ["O", 0.1606, 0.4395, 0.7056], ["Be", 0.0052, 0.1436, 0.839], ["O", 0.4132, 0.6086, 0.866], ["Be", 0.3468, 0.5692, 0.8945], ["O", 0.5639, 0.72, 0.7354], ["O", 0.6873, 0.3306, 0.9612], ["Be", 0.4533, 0.3931, 0.7176], ["O", 0.7103, 0.7266, 0.6887], ["Mg", 0.5149, 0.3463, 0.6575], ["Be", 0.5349, 0.0074, 0.7033], ["O", 0.1529, 0.3178, 0.6417], ["O", 0.3985, 0.2771, 0.8433], ["Be", 0.1668, 0.4258, 0.9151], ["O", 0.5146, 0.0294, 0.963], ["O", 0.6287, 0.7785, 0.8227], ["Be", 0.4979, 0.8083, 0.7459], ["Be", 0.9464, 0.3177, 0.9451], ["Be", 0.6751, 0.9237, 0.8355], ["O", 0.7628, 0.0986, 0.7787], ["O", 0.8356, 0.9211, 0.7292], ["Be", 0.1402, 0.6606, 0.6519], ["Be", 0.2064, 0.8694, 0.926], ["Be", 0.7113, 0.5674, 0.699], ["O", 0.816, 0.6577, 0.6386], ["O", 0.8682, 0.2704, 0.7094], ["Mg", 0.828, 0.0111, 0.9503], ["Mg", 0.7234, 0.303, 0.7866], ["O", 0.023, 0.8109, 0.766], ["O", 0.8542, 0.1479, 0.643], ["Be", 0.7694, 0.133, 0.8136], ["O", 0.3399, 0.2537, 0.7896], ["O", 0.28, 0.6512, 0.6399], ["Be", 0.6439, 0.2969, 0.8992], ["O", 0.6633, 0.5243, 0.8572], ["O", 0.5188, 0.8895, 0.9101], ["O", 0.7869, 0.2769, 0.8241], ["Be", 0.626, 0.6965, 0.7976], ["O", 0.6135, 0.0278, 0.8273], ["Be", 0.1831, 0.6788, 0.8862], ["Be", 0.2476, 0.8024, 0.702], ["Be", 0.2905, 0.7151, 0.7953], ["Mg", 0.1427, 0.2265, 0.7788], ["Be", 0.6526, 0.173, 0.8421], ["Be", 0.1297, 0.1823, 0.9492], ["Be", 0.9152, 0.8508, 0.7758], ["Be", 0.7242, 0.0035, 0.6551], ["O", 0.2218, 0.8974, 0.7227], ["Mg", 0.1532, 0.6361, 0.942], ["O", 0.1191, 0.0427, 0.7307], ["O", 0.4871, 0.5096, 0.9611], ["O", 0.2056, 0.5739, 0.9045], ["O", 0.1362, 0.2197, 0.8211], ["Be", 0.1469, 0.1824, 0.713], ["O", 0.1113, 0.7391, 0.907], ["Be", 0.0511, 0.1846, 0.9019]]}, "definitions": "The barrier for holes is the channel's valence edge less the insulator's, and that for electrons is the insulator's conduction edge less the channel's. By our own rule, the glass's valence edge passes over one filled level for every 20 anions, which in oxides usually puts it 0.2 to 0.7 eV under the highest, and with nitrogen can put it further. Its conduction edge passes over up to as many empty levels that are spread over fewer than ten atoms.", "run_times": ["r²SCAN and HSE06 on the channel's crystal (4 atoms): 11 s on 16 vCPUs (Intel Xeon).", "melt, quench and vibrations of the glass with PET-MAD, 6 runs (146 atoms): 2,640 to 3,391 s each on 4 vCPUs (AMD EPYC).", "r²SCAN relaxation of the glass in the DFT code, 6 runs (146 atoms): 229 to 534 s each on 16 vCPUs (AMD EPYC, Intel Xeon).", "levels of the glass in the DFT code, once with HSE06 and twice with dielectric-dependent PBE0, 6 runs (146 atoms): 226 to 505 s each on 16 vCPUs (AMD EPYC, Intel Xeon).", "melt and quench of the insulator on the channel with PET-MAD, 10 runs (331 atoms): 996 to 1,962 s each on 16 vCPUs (AMD EPYC, Intel Xeon).", "r²SCAN relaxation of the stack in the DFT code, 10 runs (421 atoms): 362 to 646 s each on 16 vCPUs (AMD EPYC, Intel Xeon)."]}